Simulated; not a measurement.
{"formula": "Ba2Cu3Au", "space_group": "Fmmm", "property": "orbital make-up of the electronic states", "method": {"name": "r²SCAN, with Löwdin's projections of the states", "program": "our DFT code", "known_error": "In our tests on 61 crystals, our DFT code and VASP agreed within 0.05 eV on a centre and 1 point on a share nine times in ten, but another choice of orbitals often changes a share by 10 to 60% of itself, and typically moves a centre by 0.1 eV, or by 0.3 for an early metal's d and 0.7 for a metal's p."}, "notes": ["Our DFT code projects the states on free atoms' orbitals, made orthogonal by Löwdin's method, and our own script averages over energy, so counts and shares are approximate.", "A shell's centre is the mean energy of the middle 80% of its filled states, over all its element's atoms, and its marks are the means around their 10% and 90% points. Its count includes its share of the bonds, so a formally empty shell has one too.", "Energies are from the Fermi level, and states are counted down to −12 eV, or −17 for Ba 5p. A shell may have gaps between its marks, so its centre is a mean and needn't be a level. Weight in a distant band can pull a mark far out, and the centre too.", "Densities of states are of both spins, and are converged to about 5%, except beside narrow peaks and in dips. Those at the Fermi level are averaged over about 0.1 eV, so beside a steep edge they take in its tail.", "The empty d shell of Ba is projected on for the shares, and not for the counts.", "The d shell of Ba is wide enough to take in part of the neighbours' states, so its weight at the Fermi level can be too high.", "These states are calculated without spin–orbit coupling, which would split Au 5d and Ba 5p."], "caution": "Some of these results are doubtful; see the notes after them.", "values": {"filled_shells": {"Ba 5p": {"electrons_per_atom": 6.0, "centre_eV": -13.97, "lower_mark_eV": -14.2, "upper_mark_eV": -13.8}, "Cu 3d": {"electrons_per_atom": 9.9, "centre_eV": -2.83, "lower_mark_eV": -3.5, "upper_mark_eV": -2.2}, "Au 5d": {"electrons_per_atom": 9.8, "centre_eV": -4.91, "lower_mark_eV": -5.3, "upper_mark_eV": -3.8}}, "states_at_the_fermi_level_per_eV_per_atom": 0.39, "mean_states_per_eV_per_atom_in_ranges_from_the_fermi_level": {"−1.5 to 0 eV": 0.31, "−0.3 to 0 eV": 0.28, "0 to 0.3 eV": 0.55, "0 to 1.5 eV": 0.84}, "shares_at_the_fermi_level_percent": {"Ba 5d": 48, "Cu 3d": 7, "Au 5d": 2, "the rest": 44}, "states_at_the_fermi_level_per_eV_per_atom_of_its_element": {"Ba 5d": 0.55, "Cu 3d": 0.051, "Au 5d": 0.038}}, "structure": {"cell": {"a": 8.938, "b": 8.882, "c": 15.456}, "sites": [["Ba", "8f", 0.25, 0.25, 0.25], ["Ba", "8g", 0.249, 0, 0], ["Cu", "8i", 0, 0, 0.3393], ["Cu", "16m", 0, 0.2405, 0.4198], ["Au", "8i", 0, 0, 0.1672]], "relaxed_in": "r²SCAN", "starting_structure": "a calculated one from the Alexandria database"}, "ground_state": {"method": "r²SCAN", "program": "our DFT code", "energy_above_hull_meV_per_atom": 53, "magnetic_order": "none"}, "notes_on_the_results": {"notes": ["Within 1.5 eV of the Fermi level the density of states, per eV and atom and averaged over about 0.1 eV, is highest (1.62) at +1.40 eV. Within 1.5 eV of the Fermi level it is lowest (0.21) at −0.30 eV.", "The rest of the states lies in shells that aren't named, such as most elements' outer s, or in no orbital, as between the atoms. At the Fermi level it is so large that the named shells are a poor description. Most metals' empty p shells aren't projected on, so their neighbours' counts and shares take in part of that weight."]}, "run_times": {"this_property": ["Our DFT code, r²SCAN single point with density of states, 2 runs (12 atoms, 6×6×6 k-mesh, 11×11×11 k-mesh for the density of states): 41 to 89 s each on 16 vCPUs.", "Of these, the runs added for the analysis of the shells (methods run: r²SCAN) used 11 vCPU-minutes.", "Of these, the runs added for the analysis of the Fermi level (methods run: r²SCAN) used 24 vCPU-minutes.", "A calculation may also rest on runs that weren't added for it."]}}